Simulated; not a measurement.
{"formula": "Cs3Rb3AlF8", "space_group": "R-3m", "property": "electric field gradients and quadrupole couplings", "method": {"name": "r²SCAN", "program": "dft", "known_error": "In our tests on 74 crystals, none a known magnet or with a U, 83 quadrupole couplings lay typically 10% from the measured ones, but small ones can be far off, and in four salts with nearly degenerate d orbitals Fe's Mössbauer splittings were mostly 1.6 to 3 times too large."}, "notes": ["The gradients are for atoms at rest. Vzz is the tensor's principal value of largest size. A coupling is the size of eQVzz/h, for the isotope's tabulated quadrupole moment Q (Stone, IAEA, INDC(NDS)-0833, 2021). A site's number counts its element's sites in the structure's order.", "The gradients are those of the magnetic state, whose order, uneven filling of the orbitals or slight distortion can give a site a gradient or an asymmetry that the structure's symmetry forbids. Where it makes a site's atoms differ, the largest is given. An NQR line leaves out the hyperfine field of that order, which would split it.", "The remaining notes are on the crystal's structure and ground state.", "Without a U, r²SCAN can turn an insulating oxide or halide with moments into a metal.", "r²SCAN can give a metal moments that are too large, or that the real one lacks, and can choose the wrong order."], "caution": "Some of these results are doubtful; see the notes after them.", "values": {"sites": {"Cs": {"Vzz_1e21_V_per_m2": 10.7, "asymmetry": 0.88, "isotope": "133Cs", "quadrupole_coupling_size_MHz": 0.886, "highest_NQR_line_MHz": 0.174}, "Rb": {"Vzz_1e21_V_per_m2": 6.89, "asymmetry": 0.06, "isotope": "87Rb", "quadrupole_coupling_size_MHz": 22.3, "highest_NQR_line_MHz": 11.1}, "Al": {"Vzz_1e21_V_per_m2": 0.08, "asymmetry": 0.0, "Vzz_axis": "along c", "isotope": "27Al", "quadrupole_coupling_size_MHz": 0.282, "highest_NQR_line_MHz": 0.085}, "F1": {"Vzz_1e21_V_per_m2": 0.12, "asymmetry": 0.0}, "F2": {"Vzz_1e21_V_per_m2": 5.73, "asymmetry": 0.03}}}, "structure": {"cell": {"a": 7.927, "c": 20.193}, "sites": [["Cs", "9d", 0.5, 0, 0.5], ["Rb", "9e", 0.5, 0, 0], ["Al", "3a", 0, 0, 0], ["F", "6c", 0, 0, 0.2572], ["F", "18h", 0.1093, 0.8907, 0.052]], "relaxed_in": "r²SCAN", "starting_structure": "a calculated one from the Alexandria database"}, "ground_state": {"method": "r²SCAN", "program": "dft", "energy_above_hull_meV_per_atom": 49, "magnetic_order": "ferromagnetic", "kind_of_order_is_decided_in_this_method": false}, "notes_on_the_results": {"notes": ["By Löwdin's projections, Al's p orbital along the axis of Vzz holds 0.38 electrons, and the two across it 0.38 each on average. These counts move charge from anions to cations, so they compare only between sites with like neighbours, and to about 0.03 electron. In our tests an imbalance of under 0.2 electron followed the gradient poorly.", "At Cs, Rb, F1 and F2, a coarser mesh of k-points may change the gradient by up to a quarter, or by 0.04 × 10²¹ V/m² where it is small.", "Where the asymmetry is near 1, Vzz's sign and axis say little.", "The remaining notes are on the crystal's structure and ground state.", "The magnetic order is undecided, since no order with opposed spins was tried.", "The ground state's Fermi level lies about 1.1 eV above a gap of about 4.7 eV, with 1 electron between them for every 15 atoms."]}, "run_times": {"this_property": ["r²SCAN single point with electric field gradients, 2 runs (15 atoms, spin-polarised): 31 s (320 k-points) and 3.9 min (8×8×8 k-mesh) on 16 vCPUs (Intel Xeon).", "r²SCAN single point (15 atoms, 320 k-points, spin-polarised): 43 s on 16 vCPUs (Intel Xeon).", "Together these used 82 vCPU-minutes."]}}